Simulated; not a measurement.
{"formula": "CaMn2O4", "space_group": "Fddd", "property": "relaxed structure and formation energy", "method": {"name": "r²SCAN+U (U = 1.7 eV on Mn)", "program": "dft", "known_error": "On oxides and halides with a U in our tests, it missed measured formation enthalpies by 0.03 eV per atom and volumes by 1% on average. Its competing phases and elements may have used any of our builds. Put on one zero, their energies agreed within 0.13 meV per atom in nine of ten, but about one magnetic run in fifty ended in another state."}, "notes": ["A learned potential took the relaxation's first steps, and DFT finished it. No distortion of lower symmetry was looked for, except any that an order of spins or orbitals brings, so the crystal may be unstable against one.", "The hull is built from a list of measured and predicted phases of these elements, in the same method. Most of those were relaxed by a learned potential and then loosely by DFT, which in a few left the potential's cell as it was.", "The energies of the metals with a U, and of O₂, F₂ and Cl₂, each have a shift that is fitted to measured formation enthalpies.", "The formation energy is relative to fcc Ca, Mn's fitted energy and O₂'s fitted energy.", "In our tests on oxides, the gap in r²SCAN with a U missed measured ones by 0.5 eV on average, and was about as often too wide as too narrow.", "r²SCAN+U can choose the wrong magnetic order, or give one to a crystal that really has none.", "With a U, an order of the d orbitals can distort a crystal far more than it really does."], "caution": "Some of these results are doubtful; see the notes after them.", "values": {"formation_energy_eV_per_atom": -2.419, "energy_above_hull_meV_per_atom": 50, "band_gap_eV": 2.14, "gap_is_direct": true, "least_direct_gap_eV": 2.14, "density_g_per_cm3": 4.3, "volume_Å3_per_atom": 11.81, "magnetic_order": "antiferromagnetic", "kind_of_order_is_decided_in_this_method": true, "net_moment_μB_per_formula_unit": 0.0, "dimensions_of_bonding": 3, "is_polar": false, "nearest_neighbours_Å": {"Mn–O": 1.92, "Ca–O": 2.26}, "neighbours": {"Ca": "8 O (4 at 2.26 and 4 at 2.77 Å)", "Mn": "6 O (2 at 1.92, 2 at 1.93 and 2 at 2.48 Å)", "O": "3 Mn (1 at 1.92, 1 at 1.93 and 1 at 2.48 Å, the nearest two 96° apart) and 2 Ca at 2.26 and 2.77 Å"}, "shortest_distances_of_other_pairs_Å": {"Mn–Mn": 2.85, "Ca–Mn": 3.11, "Ca–Ca": 3.89}, "lowest_mixture_of_other_formulas": [{"formula": "Mn3O4", "space_group": "I4_1/amd", "share_of_atoms": 0.5, "formation_energy_eV_per_atom": -2.061}, {"formula": "Ca2MnO4", "space_group": "I4_1/acd", "share_of_atoms": 0.5, "formation_energy_eV_per_atom": -2.784, "structure_is_from": "the Materials Project"}], "energy_above_that_mixture_meV_per_atom": 3}, "measured": ["Measured on CaMn2O4 (marokite, Pbcm): density 4.64 g/cm³ (measured specific gravity).", "Measured on CaMn2O4 (marokite, Pbcm): density 4.64 g/cm³ (single crystal).", "Measured on CaMn2O4 (Pbcm): volume 10.89 Å³/atom (293 K, diffraction).", "Measured on CaMn2O4 (Pbcm): volume 10.64 Å³/atom (2 K, diffraction).", "Measured on CaMn2O4 (Pbcm): volume 10.91 Å³/atom (300 K, diffraction)."], "structure": {"origin_choice": 2, "cell": {"a": 6.876, "b": 9.093, "c": 10.58}, "sites": [["Ca", "8a", 0.125, 0.125, 0.125], ["Mn", "16d", 0.5, 0.5, 0.5], ["O", "32h", 0.0234, 0.2909, 0.981]], "relaxed_in": "r²SCAN+U (U = 1.7 eV on Mn)", "before_relaxation": {"source": "a calculated one from the Materials Project", "space_group": "I4_1/amd", "origin_choice": 2, "cell": {"a": 5.918, "c": 10.331}, "sites": [["Ca", "4a", 0, 0.75, 0.125], ["Mn", "8d", 0, 0, 0.5], ["O", "16h", 0, 0.0336, 0.265]]}}, "notes_on_the_results": {"notes": ["The crystal's relaxation moved far from the starting structure.", "The crystal's relaxation began in space group I4_1/amd with 14 atoms in the primitive cell, and didn't keep that symmetry.", "Through its 8 O, Ca shares faces with 4 Mn, edges with 4 Ca, and corners with 12 Mn. Through its 6 O, Mn shares faces with 2 Ca, edges with 6 Mn, and corners with 6 Ca.", "The crystal lies 50 meV per atom above another structure of this formula, a measured one (COD 9012372) in space group Pbcm. That structure has a formation energy of −2.469 eV per atom and 10.9 Å³ per atom, and is listed with 28 atoms in its primitive cell. On its own mesh of k-points, that structure's gap is 2.2 eV in r²SCAN+U (a full calculation may find another magnetic order, and a gap that differs by about 1 eV).", "Occupations of the d shells' natural orbitals, out of 1 for each spin, with U = 1.7 eV on Mn: Mn, majority 1.00 × 2, 0.99, 0.98, 0.47 and minority 0.27, 0.12, 0.10, 0.08 × 2.", "The electrons with a U may settle in several states, and this is the lowest that a search found in this cell. The orbitals with a U have less symmetry than the starting structure, and the atoms were free to follow.", "The band gap is direct, at the zone-boundary point k = (0, 1, 0). Here k is in the reciprocal axes of the conventional cell."]}, "run_times": {"relaxation_and_ground_state": ["r²SCAN+U single point, 33 runs (spin-polarised): from 5 s (14 atoms, 75 k-points) to 1.7 min (14 atoms, 256 k-points) on 4 vCPUs, summing to 13 min.", "r²SCAN+U single point, 2 runs (14 atoms, spin-polarised): 13 s (75 k-points, light settings) and 17 s (256 k-points) on 16 vCPUs (Intel Xeon).", "r²SCAN+U search for the lowest filling of the orbitals, 3 runs (14 atoms, spin-polarised, light settings): from 5 s (3×3×3 k-mesh) to 23 s (16 k-points) on 4 vCPUs, summing to 49 s.", "r²SCAN+U relaxation, 5 runs (14 atoms, spin-polarised): from 15 s (4×4×4 k-mesh, 2 steps) to 48 s (4×4×4 k-mesh, 8 steps) on 4 vCPUs, summing to 2.5 min.", "r²SCAN+U relaxation (14 atoms, 4×4×4 k-mesh, spin-polarised, 6 steps): 10 s on 16 vCPUs (Intel Xeon).", "r²SCAN+U single point with band energies, 2 runs (14 atoms, 256 k-points, spin-polarised): 74 s (bands at 89 k-points) and 76 s (bands at 10 k-points) on 4 vCPUs (Intel Xeon).", "r²SCAN+U single point with band energies (14 atoms, 256 k-points, bands at 15 k-points, spin-polarised): 11 s on 16 vCPUs (AMD EPYC).", "Together these used 90 vCPU-minutes."]}}